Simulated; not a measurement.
{"material": "amorphous SiO₂/largely crystalline HfO₂ with an oxide layer of 50% Ba and 50% Ga", "family": "dipole layers between amorphous silica and largely crystalline hafnia", "design": {"dopant": "Ga", "codopant": "Ba", "share": 50}, "added_cations_1e14_per_cm2": {"Ba": 3.63, "Ga": 3.63}, "method": "Learned potentials made this structure. NEP89 quenched the two films, and PET-MAD relaxed them, and then, with every mass set to 25 u, melted the middle of the stack at 5000 K, held it at 3200 K for 4.5 ps, cooled it to 1400 K in 9 ps and then to 100 K, and relaxed it. r²SCAN at 500 eV (PAW, Γ point, dipole correction) then relaxed it for up to 12 steps, towards 0.12 eV/Å. Atoms tagged 0 stayed where the potentials put them, and those tagged 2 moved as one body. The undoped stacks' and crystalline oxides' values were calculated beforehand in the DFT code, with the same PAW files. A threshold shift is the vacuum step of a blank, which is the same stack with a layer of HfO₂, less this stack's.", "check_against_measurements": "This method missed its check: for six elements, differences between mean shifts were 0.32 V off, where 0.25 was allowed and predicting no change gives 0.44. That supports a large change's direction, and not its size. The other quantities are unchecked. No measured shift was compared for Ba. No measured shift was compared for Ga.", "limits": "There is no silicon channel, gate metal or fixed charge, and the layer was put at the interface by hand. The potentials have no explicit long-range electrostatics. PET-MAD's energies favour large dipoles more than r²SCAN's do, so it probably exaggerates differences between layers. The slab's free faces can set its gap. The melt's height is fixed by an assumed volume for each oxide, which the added thickness mostly repeats.", "note": "This is one small glass. Its step scatters from glass to glass by 0.6 to 1.2 V, depending on the layer, so only the mean of many is a prediction. A state's shares are as the DFT code divides it among the atoms, and another division would give other shares.", "zero_of_the_shifts": "The blank only adds HfO₂ to HfO₂, which should shift nothing, yet its vacuum step lies 0.26 ± 0.05 V from that of the stack with no layer, for an unknown cause. So the zero of these shifts is unsure by about that much, and those from the blank were mostly more negative than the measured ones.", "threshold_shift_of_all_cells_V": {"mean": -0.695, "standard_error": 0.082, "cells": 128, "mean_from_the_stack_with_no_layer": -0.43}, "r2SCAN": {"vacuum_step_hafnia_less_silica_eV": 0.035, "slab_gap_eV": 3.78, "highest_filled_state_shares": {"Si": 0.0, "O": 0.95, "Hf": 0.05, "Ga": 0.0, "Ba": 0.0}, "lowest_empty_state_shares": {"Si": 0.17, "O": 0.69, "Hf": 0.01, "Ga": 0.05, "Ba": 0.07}, "threshold_shift_V": -2.177, "largest_force_left_eV_per_angstrom": 0.105, "dopants": {"Ba": {"effective_coordination_number": 5.49, "oxygen_bond_angstrom": 2.722, "share_of_its_oxygens_on_Si": 0.57, "share_of_its_oxygens_on_Hf": 0.62}, "Ga": {"effective_coordination_number": 4.11, "oxygen_bond_angstrom": 1.851, "share_of_its_oxygens_on_Si": 0.54, "share_of_its_oxygens_on_Hf": 0.46}}, "Si_O_Si_bridges": 41, "oxygens_on_one_Si": 16, "O_O_bonds": 0}, "structure_from_the_learned_potentials": {"cell_angstrom": [10.5, 10.5, 29.0], "elements": "Si Si O O O Si O Si Si O O Si O O Si O O O O O O Si O O Si Si Si Si O O O Si O O O O Si O Si O O O O O Si O O O Si O O Si O Si O O Si O O O Si O Si O O O O O Si O Si O Hf O Hf O O O O O O O O O Hf Hf Hf Hf O O O O O O O Hf Hf Hf O O O O O Hf Hf O O O O Hf O Hf O O O Hf O Hf Hf O Hf O O Hf O O O O Hf Hf Hf O Hf O O O O O Hf O Hf O O O O Ga O O Ga O O O Ga Ba O O Ba O Ba Ba Ga O", "tags": "110100111011100001001011010000100110001000000011011111000101111100111011111111111121212121222112112221222221222212122122121212212121112121111222111111111111111111", "positions_angstrom": [[1.249, 5.931, 13.662], [5.728, 7.525, 9.429], [6.332, 1.3, 5.107], [5.08, 4.209, 12.581], [5.314, 8.679, 8.315], [4.929, 1.329, 5.961], [5.402, 2.546, 10.544], [8.6, 4.005, 10.391], [0.53, 0.833, 12.661], [9.841, 3.925, 6.834], [7.32, 4.447, 11.302], [8.248, 1.402, 11.842], [1.411, 3.671, 11.274], [1.359, 10.039, 5.354], [8.41, 9.022, 7.301], [3.289, 8.158, 5.534], [5.456, 6.79, 6.33], [0.109, 4.757, 13.696], [3.045, 9.826, 7.547], [9.927, 9.384, 6.872], [4.451, 6.604, 9.927], [8.284, 3.799, 7.296], [2.891, 2.171, 9.675], [5.561, 6.439, 14.336], [10.483, 0.13, 5.999], [0.568, 7.391, 16.299], [7.74, 1.018, 5.882], [6.879, 6.454, 7.025], [4.402, 2.863, 6.041], [0.426, 1.409, 6.869], [0.809, 1.174, 11.029], [3.821, 6.833, 6.313], [3.861, 0.31, 5.271], [7.01, 2.181, 12.549], [4.249, 2.216, 17.739], [8.003, 7.577, 6.696], [0.567, 2.962, 7.26], [3.082, 6.84, 7.792], [1.389, 2.45, 10.191], [7.867, 2.301, 6.868], [8.279, 9.181, 8.893], [9.19, 0.723, 5.128], [6.716, 6.516, 8.644], [3.444, 5.372, 5.687], [4.472, 10.071, 8.32], [1.948, 3.514, 6.686], [9.415, 0.994, 12.904], [4.336, 0.067, 9.855], [2.856, 9.693, 5.917], [0.755, 7.192, 14.531], [8.963, 2.496, 10.852], [3.39, 5.796, 8.968], [6.521, 8.241, 10.642], [7.778, 3.299, 16.095], [8.104, 3.951, 8.888], [0.556, 2.949, 8.879], [3.469, 4.04, 6.636], [1.159, 9.912, 12.879], [7.447, 10.14, 6.663], [9.503, 8.201, 16.165], [6.128, 3.364, 11.789], [3.595, 1.264, 12.041], [0.928, 5.159, 10.899], [1.943, 5.653, 9.709], [3.98, 4.497, 8.142], [5.157, 0.792, 7.495], [9.831, 5.073, 10.56], [7.72, 0.105, 11.033], [4.115, 1.543, 10.569], [7.414, 4.981, 6.6], [7.961, 9.067, 10.508], [9.11, 8.333, 11.314], [2.795, 4.864, 17.283], [2.245, 7.634, 20.119], [7.903, 9.913, 20.089], [1.22, 10.396, 18.928], [1.12, 4.973, 18.783], [6.339, 5.495, 19.664], [9.324, 0.534, 19.644], [7.81, 9.156, 18.229], [9.979, 5.925, 16.566], [9.41, 3.106, 20.266], [2.429, 9.452, 23.884], [5.928, 8.162, 20.208], [2.427, 2.768, 22.359], [4.908, 1.433, 16.076], [5.926, 8.017, 22.364], [8.668, 7.325, 17.826], [4.177, 6.614, 21.878], [5.976, 2.8, 20.225], [9.428, 9.449, 23.889], [7.677, 9.136, 22.072], [2.426, 1.392, 23.831], [9.333, 8.025, 20.253], [0.238, 2.317, 17.957], [4.179, 0.103, 23.456], [2.272, 8.854, 18.406], [10.137, 4.197, 17.689], [2.427, 6.643, 23.834], [0.677, 9.136, 22.068], [0.68, 6.615, 21.877], [7.986, 3.58, 17.728], [0.677, 3.886, 22.066], [5.927, 2.769, 22.359], [7.678, 0.102, 23.457], [2.425, 4.201, 23.885], [7.676, 6.616, 21.878], [2.51, 2.284, 20.198], [4.176, 1.365, 21.875], [7.678, 5.352, 23.457], [0.68, 1.364, 21.873], [9.428, 2.768, 22.358], [9.111, 5.596, 19.041], [5.929, 4.197, 23.888], [4.508, 4.971, 16.218], [4.177, 5.352, 23.459], [7.679, 1.364, 21.874], [7.562, 3.993, 19.739], [0.678, 5.352, 23.456], [9.428, 6.639, 23.831], [0.578, 1.584, 19.722], [4.178, 3.886, 22.07], [4.171, 7.698, 18.14], [9.428, 8.018, 22.363], [6.179, 0.275, 19.493], [4.18, 9.139, 22.067], [9.427, 1.388, 23.827], [1.517, 8.916, 16.457], [2.428, 8.019, 22.361], [4.366, 1.524, 19.602], [0.678, 0.103, 23.455], [3.689, 4.98, 19.014], [4.648, 6.474, 19.767], [0.346, 7.69, 18.184], [5.927, 9.446, 23.893], [5.442, 10.046, 16.518], [9.428, 4.199, 23.886], [3.583, 0.42, 14.886], [5.616, 9.148, 18.273], [9.332, 2.929, 15.673], [0.404, 6.553, 19.824], [5.928, 1.386, 23.826], [7.678, 3.886, 22.069], [5.925, 6.638, 23.834], [1.352, 3.847, 16.247], [4.428, 4.792, 14.212], [7.346, 4.686, 15.393], [1.103, 6.332, 12.02], [0.408, 3.344, 14.793], [1.2, 1.964, 13.714], [3.838, 10.153, 18.874], [2.052, 6.557, 16.66], [3.148, 1.715, 13.722], [3.516, 8.387, 14.895], [6.787, 7.078, 17.178], [6.804, 2.066, 15.841], [9.81, 0.166, 16.828], [2.769, 5.555, 13.887], [8.276, 6.493, 13.554], [1.058, 8.751, 10.71], [6.063, 5.918, 16.038], [4.063, 2.947, 14.694]]}, "structure_after_r2SCAN": {"cell_angstrom": [10.5, 10.5, 29.0], "elements": "Si Si O O O Si O Si Si O O Si O O Si O O O O O O Si O O Si Si Si Si O O O Si O O O O Si O Si O O O O O Si O O O Si O O Si O Si O O Si O O O Si O Si O O O O O Si O Si O Hf O Hf O O O O O O O O O Hf Hf Hf Hf O O O O O O O Hf Hf Hf O O O O O Hf Hf O O O O Hf O Hf O O O Hf O Hf Hf O Hf O O Hf O O O O Hf Hf Hf O Hf O O O O O Hf O Hf O O O O Ga O O Ga O O O Ga Ba O O Ba O Ba Ba Ga O", "tags": "110100111011100001001011010000100110001000000011011111000101111100111011111111111121212121222112112221222221222212122122121212212121112121111222111111111111111111", "positions_angstrom": [[1.308, 5.632, 13.717], [5.732, 7.528, 9.435], [6.332, 1.3, 5.107], [5.04, 4.014, 12.593], [5.314, 8.679, 8.315], [4.929, 1.329, 5.961], [5.432, 2.445, 10.526], [8.592, 3.974, 10.403], [0.563, 0.702, 12.595], [9.841, 3.925, 6.834], [7.291, 4.368, 11.286], [8.288, 1.359, 11.827], [1.435, 3.575, 11.265], [1.359, 10.039, 5.354], [8.41, 9.022, 7.301], [3.289, 8.158, 5.534], [5.456, 6.79, 6.33], [0.137, 4.487, 13.741], [3.045, 9.826, 7.547], [9.927, 9.384, 6.872], [4.447, 6.611, 9.922], [8.284, 3.799, 7.296], [2.907, 2.118, 9.647], [5.582, 6.06, 14.529], [10.483, 0.13, 5.999], [0.668, 6.982, 16.425], [7.74, 1.018, 5.882], [6.879, 6.454, 7.025], [4.402, 2.863, 6.041], [0.426, 1.409, 6.869], [0.824, 1.077, 10.967], [3.821, 6.833, 6.313], [3.861, 0.31, 5.271], [7.047, 2.108, 12.551], [4.315, 1.734, 17.763], [8.003, 7.577, 6.696], [0.567, 2.962, 7.26], [3.082, 6.84, 7.792], [1.4, 2.376, 10.167], [7.867, 2.301, 6.868], [8.279, 9.181, 8.893], [9.19, 0.723, 5.128], [6.716, 6.516, 8.644], [3.444, 5.372, 5.687], [4.472, 10.071, 8.32], [1.948, 3.514, 6.686], [9.465, 0.943, 12.871], [4.339, 0.019, 9.853], [2.856, 9.693, 5.917], [0.829, 6.865, 14.642], [8.983, 2.46, 10.829], [3.387, 5.793, 8.977], [6.517, 8.246, 10.639], [7.834, 2.833, 16.164], [8.104, 3.951, 8.888], [0.556, 2.949, 8.879], [3.469, 4.04, 6.636], [1.114, 9.748, 12.79], [7.447, 10.14, 6.663], [9.584, 7.791, 16.303], [6.144, 3.265, 11.783], [3.581, 1.175, 12.018], [0.944, 5.062, 10.922], [1.949, 5.621, 9.732], [3.98, 4.497, 8.142], [5.157, 0.792, 7.495], [9.856, 5.011, 10.556], [7.754, 0.062, 11.033], [4.119, 1.486, 10.569], [7.414, 4.981, 6.6], [7.977, 9.029, 10.511], [9.145, 8.281, 11.256], [2.828, 4.408, 17.37], [2.343, 7.15, 20.175], [7.945, 9.534, 20.186], [1.292, 9.942, 19.004], [1.174, 4.488, 18.818], [6.405, 5.028, 19.63], [9.401, 0.072, 19.662], [7.854, 8.738, 18.333], [10.044, 5.501, 16.598], [9.496, 2.612, 20.323], [2.519, 8.942, 23.932], [6.006, 7.708, 20.259], [2.516, 2.258, 22.406], [4.976, 1.002, 16.082], [6.016, 7.507, 22.412], [8.769, 6.933, 18.037], [4.267, 6.104, 21.926], [6.062, 2.35, 20.273], [9.518, 8.939, 23.936], [7.766, 8.626, 22.119], [2.516, 0.882, 23.879], [9.418, 7.497, 20.267], [0.353, 1.888, 18.008], [4.269, -0.407, 23.504], [2.361, 8.419, 18.501], [10.18, 3.743, 17.701], [2.517, 6.133, 23.881], [0.767, 8.626, 22.116], [0.77, 6.105, 21.925], [8.066, 3.065, 17.8], [0.767, 3.376, 22.113], [6.017, 2.259, 22.406], [7.768, -0.408, 23.505], [2.515, 3.691, 23.933], [7.765, 6.106, 21.926], [2.592, 1.823, 20.249], [4.266, 0.855, 21.922], [7.767, 4.842, 23.505], [0.769, 0.854, 21.92], [9.517, 2.258, 22.406], [9.192, 5.104, 19.104], [6.018, 3.687, 23.935], [4.543, 4.515, 16.343], [4.267, 4.842, 23.507], [7.768, 0.854, 21.922], [7.652, 3.547, 19.811], [0.768, 4.842, 23.504], [9.518, 6.129, 23.879], [0.658, 1.147, 19.777], [4.267, 3.376, 22.118], [4.284, 7.252, 18.175], [9.517, 7.508, 22.41], [6.248, -0.136, 19.546], [4.27, 8.629, 22.115], [9.517, 0.878, 23.875], [1.605, 8.498, 16.575], [2.518, 7.509, 22.409], [4.445, 1.091, 19.649], [0.768, -0.407, 23.502], [3.722, 4.544, 19.108], [4.726, 6.02, 19.807], [0.451, 7.195, 18.253], [6.016, 8.936, 23.94], [5.457, 9.602, 16.56], [9.518, 3.689, 23.933], [3.658, 0.046, 14.833], [5.687, 8.731, 18.335], [9.405, 2.563, 15.72], [0.523, 6.048, 19.891], [6.018, 0.876, 23.873], [7.768, 3.376, 22.116], [6.014, 6.128, 23.881], [1.413, 3.424, 16.267], [4.48, 4.451, 14.292], [7.358, 4.226, 15.517], [1.161, 6.152, 12.111], [0.449, 3.042, 14.798], [1.291, 1.752, 13.678], [3.918, 9.702, 18.961], [2.14, 6.12, 16.73], [3.218, 1.414, 13.752], [3.656, 7.971, 15.016], [6.986, 6.62, 17.189], [6.908, 1.568, 15.888], [9.892, -0.232, 16.912], [2.804, 5.192, 13.944], [8.538, 6.344, 14.299], [1.02, 8.562, 10.685], [6.084, 5.445, 16.202], [4.212, 2.58, 14.729]]}, "run_times": ["melt and quench of 2 cells with the learned potential PET-MAD, 64 runs (162 atoms): 2,363 to 5,085 s each on 4 vCPUs (AMD EPYC, Intel Xeon).", "r²SCAN relaxation, 128 runs (162 atoms): 105 to 721 s each on 16 vCPUs (AMD EPYC, Intel Xeon).", "HSE06 single point, 4 runs (162 atoms): 420 to 1,134 s each on 16 vCPUs (AMD EPYC, Intel Xeon)."]}